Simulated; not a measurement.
{"formula": "MgNi2In", "space_group": "Fm-3m", "property": "pair of antisites", "of": {"defect": "In and Mg on each other's sites", "charge": 0}, "method": {"name": "r²SCAN supercell, relaxed in a fixed cell", "program": "dft", "known_error": "It wasn't checked against measurement; in our tests larger cells changed it by up to 0.52 eV, and may change it by more where the two atoms aren't neighbours or leave their sites."}, "notes": ["Two nearby atoms of unlike elements, from among In, Mg and Ni, were exchanged in a supercell of 64 atoms that repeats every 10.6 Å, and all atoms were relaxed in the fixed cell."], "structure": {"cell": {"a": 6.118}, "sites": [["Mg", "4a", 0, 0, 0], ["Ni", "8c", 0.25, 0.25, 0.25], ["In", "4b", 0.5, 0.5, 0.5]], "relaxed_in": "r²SCAN", "starting_structure": "a calculated one from the Materials Project"}, "values": {"energy_to_exchange_two_nearby_atoms_eV": 0.51}, "ground_state": {"method": "r²SCAN", "program": "dft", "energy_above_hull_meV_per_atom": 15, "magnetic_order": "none"}, "notes_on_the_results": {"notes": ["The cheapest pair is In–Mg (3.06 Å), whose exchange takes 0.51 eV.", "The mean distance to the atoms that were nearest to each site goes from 2.65 to 2.64 Å with Mg on In's site (8 Ni) and from 2.65 to 2.64 Å with In on Mg's site (8 Ni).", "A learned potential (PET-OMat) gave DFT its first guesses, and found no other low minimum by pushing the atoms around this pair, leaving aside any in which it goes back. Also relaxed: Mg–Ni (2.65 Å), 0.62 eV higher. That comparison is only on the relaxation's coarser k-points. A further pair was relaxed only with that potential, which puts In–Ni (2.65 Å) higher, though it can misrank them."]}, "run_times": {"this_property": ["The learned potential PET-OMat, relaxations of a supercell with an antisite pair (64 atoms, 3 defect positions): 26 s on 16 vCPUs (AMD EPYC).", "r²SCAN relaxation in a fixed cell, 3 runs (64 atoms, 3×3×3 k-mesh, 4 steps): 29 to 69 s each on 16 vCPUs, summing to 2.5 min.", "r²SCAN single point, 5 runs (64 atoms): from 1.8 min to 3.1 min (both of those: 3×3×3 k-mesh, spin-polarised) on 16 vCPUs, summing to 12 min.", "r²SCAN single point, 2 runs (4 atoms): 4 s (432 k-points) and 7 s (3,456 k-points) on 4 vCPUs (Intel Xeon).", "Together these used 4.0 vCPU-hours.", "Its runs, timed or not, include those on the perfect crystal."]}}